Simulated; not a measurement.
{"formula": "BaAg2CuV2O8", "space_group": "P-1", "property": "surface energy and band edges", "of": {"face": "(0 0 1)", "termination": "half a plane of Cu, with O at 1.07 Å, O at 1.17 Å, Ag at 1.28 Å, O at 1.51 Å, V at 1.77 Å, O at 3.42 Å and Ba at 3.51 Å beneath it as cut"}, "method": {"name": "r²SCAN on a slab, with HSE06 for the band edges that are marked so", "program": "dft", "known_error": "Magnets with a gap are untested, and on ten faces of other crystals ionisation energies were on average 0.8 eV too low in r²SCAN and 0.4 eV off in HSE06, and up to 1.7 and 1.1 too low."}, "notes": ["The slab was started in the crystal's magnetic order, and no other was tried at the face.", "The band edges are the crystal's own, and leave out the face's states in the gap.", "The moments are sizes, for each element's outermost atoms, however deep those lie. Each is within a sphere whose radius is about 0.4 of its atom's shortest bond, so a change in that bond at the face changes the value by that alone.", "The cut leaves half of one plane on each side, and a face that ends in a whole plane can have very different values.", "The cut breaks 7.4 Ag–O (2.39 Å) and 7.4 Cu–O (1.92 to 1.95 Å) bonds per nm², besides 3.7 Cu–O (2.65 Å) contacts, for the two new faces together.", "The slab's atoms weren't shaken in DFT, so any distortion that orders the orbitals at the face may have been missed. In our tests with a U on six faces whose ions have a choice of orbitals, shaking lowered two surface energies, by 12 and 23%.", "The slab is bare and stoichiometric. A learned potential (PET-OMat) chose its cut and starting positions, from which r²SCAN relaxed it, with its middle held. A reconstruction may have been missed.", "The remaining notes are on the crystal's structure and ground state.", "r²SCAN binds monovalent Cu in oxides too weakly against divalent Cu and the metal, by about 0.1 eV for each Cu atom in our test against measurement. So it makes Cu₂O unstable against CuO and Cu, though the real one is stable.", "r²SCAN can choose the wrong magnetic order, or give one to a crystal that really has none."], "caution": "Some of these results are doubtful; see the notes after them.", "structure": {"cell": {"a": 5.396, "b": 5.629, "c": 14.25, "alpha": 95.94, "beta": 90.85, "gamma": 117.09}, "sites": [["Ag", "2i", 0.2887, 0.5939, 0.0906], ["Ag", "2i", 0.3328, 0.6789, 0.5906], ["Ba", "2i", 0.0527, 0.0715, 0.7521], ["Cu", "1a", 0, 0, 0], ["Cu", "1b", 0, 0, 0.5], ["V", "2i", 0.3344, 0.6741, 0.3723], ["V", "2i", 0.3713, 0.7428, 0.875], ["O", "2i", 0.0746, 0.7512, 0.4153], ["O", "2i", 0.1831, 0.4551, 0.9242], ["O", "2i", 0.2586, 0.3542, 0.3902], ["O", "2i", 0.2811, 0.992, 0.9171], ["O", "2i", 0.2692, 0.1498, 0.1071], ["O", "2i", 0.2848, 0.6697, 0.7583], ["O", "2i", 0.3344, 0.0931, 0.5786], ["O", "2i", 0.3484, 0.7085, 0.2558]], "relaxed_in": "r²SCAN", "starting_structure": "a calculated one from the Materials Project", "slab": {"atoms": 112, "thickness_A": 28.3, "surface_cell": {"a": 5.76, "b": 9.41, "gamma": 92.7}}}, "values": {"surface_energy_J_per_m2": 0.67, "ionisation_energy_eV": 5.93, "electron_affinity_eV": 4.78, "ionisation_energy_hse06_eV": 6.68, "electron_affinity_hse06_eV": 3.57, "gap_at_face_eV": 0.43, "empty_surface_states_below_conduction_bottom_eV": 0.72, "tensile_surface_stress_averaged_over_directions_N_per_m": 0.7, "outer_atoms_move_out_from_slab_middle_A": {"Cu": -0.61}, "moment_within_spheres_of_topmost_atoms_μB": {"Cu": 0.51}, "their_moment_within_spheres_in_the_crystal_μB": {"Cu": 0.65}}, "ground_state": {"method": "r²SCAN", "program": "dft", "energy_above_hull_meV_per_atom": 13, "magnetic_order": "antiferromagnetic"}, "notes_on_the_results": {"notes": ["Relaxing forms new Cu–O bonds of 1.83 Å in place of severed ones.", "It moves Cu atoms by up to 1.1 Å, so the values are of a face that has rearranged, and may no longer end as it was cut.", "Another cut of this face gives 0.64 J/m².", "The remaining notes are on the crystal's structure and ground state.", "Without a U, the gap in r²SCAN of a compound with moments on an open d shell can be several times too narrow."]}, "run_times": {"this_property": ["The learned potential PET-OMat, first guess at the structure, which DFT may not use (56 atoms): 15 s on 4 vCPUs (AMD EPYC).", "The learned potential PET-OMat, screening and relaxations of candidate slabs, 5 runs: from 9 s (at most 96 atoms) to 34 min (at most 198 atoms, 14 faces) on 16 vCPUs, summing to 54 min.", "r²SCAN relaxation in a fixed cell, 6 runs (spin-polarised, cell with vacuum): from 86 s (56 atoms, 6 k-points, 8 steps) to 31 min (168 atoms, 4 k-points, 19 steps) on 16 vCPUs (AMD EPYC), summing to 55 min.", "r²SCAN relaxation in a fixed cell (280 atoms, 4 k-points, spin-polarised, cell with vacuum, 8 steps): 11 min on 32 vCPUs (Intel Xeon).", "r²SCAN single point, 13 runs (spin-polarised): from 38 s (56 atoms, 20 k-points) to 13 min (280 atoms, 6 k-points, cell with vacuum) on 16 vCPUs (AMD EPYC), summing to 48 min.", "r²SCAN single point with band energies, 4 runs (spin-polarised): from 32 s (56 atoms, 12 k-points, bands at 1 k-point) to 27 min (280 atoms, 6 k-points, bands at 14 k-points, cell with vacuum) on 16 vCPUs (AMD EPYC), summing to 50 min.", "HSE06 single point with band energies (56 atoms, 8 k-points, bands at 4 k-points, spin-polarised): 2.9 min on 32 vCPUs (AMD EPYC).", "HSE06 single point, 2 runs (56 atoms, 6 k-points, spin-polarised, cell with vacuum): 5.1 to 5.7 min each on 16 vCPUs (AMD EPYC).", "Together these used 66 vCPU-hours.", "These runs were for 4 cuts of its faces together."]}}